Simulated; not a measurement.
{"formula": "Fe3O4", "space_group": "Fd-3m", "property": "the optical frequencies, with the atoms that move in each", "method": {"name": "lattice dynamics at Γ, starting from the crystal as relaxed in revPBE+D3", "program": "our DFT code", "run_in": "revPBE+D3", "as_run": ["Our DFT code calculated the vibrations at Γ by perturbation theory in revPBE+D3, for the relaxed crystal, in its magnetic order."], "in_general": "The harmonic frequencies at the zone centre of the primitive cell are calculated in the ground state's own method and magnetic order, for a metal or an insulator. They leave out the longitudinal shift, anharmonicity and the rest of the zone, so they can't show that a crystal is stable. Against 15 or more crystals' measurements, r²SCAN's and HSE06's highest frequency was typically 2 or 3% off, more if soft. Our DFT code gives the force constants, or VASP the forces on displaced atoms, from which our own scripts take them. The scripts impose the crystal's symmetry and the acoustic sum rule, and find the modes.", "caveats": ["The ground state's runs didn't search the filling of the open d or f shell, so a state of lower energy, perhaps with a gap, may have been missed."]}, "notes": ["Our DFT code calculated the vibrations at Γ by perturbation theory in revPBE+D3, for the relaxed crystal, in its magnetic order."], "caution": "Some of these results are doubtful; see the notes after them.", "structure": {"origin_choice": 2, "cell": {"a": 8.358}, "sites": [["Fe", "8a", 0.125, 0.125, 0.125], ["Fe", "16d", 0.5, 0.5, 0.5], ["O", "32e", 0.2544, 0.2544, 0.2544]], "relaxed_in": "revPBE+D3", "starting_structure": "a measured one from the Crystallography Open Database"}, "values": {"lowest_optical_vibration_at_Γ_in_cm⁻¹": 135, "highest_vibration_at_Γ_without_the_longitudinal_shift_in_cm⁻¹": 619}, "notes_on_the_results": {"notes": ["Optical vibrations at Γ in cm⁻¹, each with the element that has the largest share of its kinetic energy: 135 (×3, 91% Fe), 159 (×3, 87% Fe), 176 (×2, 99% Fe), 199 (×3, 78% Fe), 259 (×2, 100% O), 270 (×3, 100% O), 286 (97% Fe), 318 (×3, 73% O), 329 (×3, 100% Fe), 350 (×3, 91% O), 408 (×3, 91% O), 429 (×2, 99% O), 536 (×3, 87% O), 554 (×3, 86% O), 609 (100% O), 619 (97% O).", "Each element's frequency in cm⁻¹, if one of its atoms moved in every primitive cell, all in step, with the other atoms held, as a root mean square over sites and directions: Fe 246 and O 411. The root mean square of all the frequencies at Γ, with the three acoustic ones as zero, is 350 cm⁻¹."], "on_the_method": {"caveats": ["D3's coefficients change steeply with this crystal's size, which may have given it a false cell, energy, modulus or magnetic order."]}}, "run_times": {"this_calculation": ["Our DFT code, revPBE+D3 DFPT Γ-point phonons with their ground state (14 atoms, 9×9×9 k-mesh, spin-polarised): 3.5 min on 16 vCPUs (AMD EPYC)."]}}